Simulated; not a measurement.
{"subject": "a clean grain boundary", "material": "Cu (fcc)", "boundary": "Σ29 (730)[001] symmetric tilt boundary", "method": "Plane-wave PAW DFT in our DFT code, at 0 K, without vibrations or spin–orbit coupling. The cell is a periodic bicrystal of 100 atoms, with two equivalent boundaries about 12 Å apart. r²SCAN relaxed its atoms (to 0.01 eV/Å, from a shaken start in place of the program's test for saddles) and its third vector, with the other two held at r²SCAN's bulk lattice. The boundary's energy is the bicrystal's excess over the perfect crystal, on the same k-points in the plane. The work of separation is the energy to part one boundary into two faces in the same repeat, so it has no plastic work and no larger reconstruction. The faces are as the cut leaves them, and may keep part of the boundary. r²SCAN relaxed the faces on a coarser mesh, and their energy is on the bicrystal's. The values in PBEsol and RPBE are single points on r²SCAN's structures, scaled evenly to each method's own bulk volume. The bicrystal's mesh has 72 k-points, a Gaussian smearing of 0.15 eV is extrapolated to none, and the smooth cutoff's middle is 450 eV in r²SCAN, 450 eV in PBEsol and 450 eV in RPBE. The search for lower electronic states was on for these energies.", "search": "Potentials only proposed the structures. 758 trials, many with annealing, varied the grains' slide and the boundary's number of atoms, in repeats of up to 2 coincidence cells. Most ran on the learned potential NEP89, and the learned potential PET-MAD ranked the best. The first two searches, which were independent, ended on the same energy. r²SCAN relaxed 5 candidates, and this is the lowest that ended soundly, or the simplest within 0.003 J/m² plus 0.7% of it. The cut is the weakest that the potential found among 86 flat and wavy ones, with the two weakest compared in r²SCAN.", "lab_check": "This sort missed its lab check, of clean boundaries in metals. The median of three of our higher-energy boundaries stood for a polycrystal. The energies were measured hot, and ours are at 0 K. Works of separation are unchecked.", "our_tests": "These are of samples from all our crystals. Of 62 boundaries searched again, about three times as long and from other seeds, 4 fell by 3 to 5% in energy and no other by over 1%. In 30, grains 1.7 times as thick changed the energy by 1.3% on average (at most 6.5%), and the excess volume by 0.03 Å (10% of its mean). Relaxing 13 again, with no symmetry and the program's own tolerances and test for saddles, left 12 within 0.5%, while one grain of the other transformed. On six, VASP's r²SCAN was within 3% of our DFT code's in the work of separation, and in the energy within 4%, or 0.003 J/m² for a twin of 0.02.", "geometry": {"relation": "The upper grain is the lower one turned by 180° about the boundary's normal.", "disorientation_deg": 43.6, "lower_grain's_directions": {"x": "[001]", "y": "[3-70]"}, "r²SCAN_lattice_constants_A": [3.576, 3.576, 3.576], "in_series": ["symmetric tilt about [001], at 46.4° (the tilt angle, which is 0° on (100))"]}, "boundary_energy_J_m2": {"r²SCAN": 1.08, "PBEsol": 1.134, "RPBE": 0.878}, "work_of_separation_J_m2": {"r²SCAN": 2.79, "PBEsol": 2.93, "RPBE": 1.93}, "agreement": "The methods agree on the sign of the boundary's energy, and span 24% of r²SCAN's value. The methods agree on the sign of the work of separation, and span 36% of r²SCAN's value.", "r²SCAN_form": {"about": "A bond joins atoms within 3.05 Å. An atom is disturbed if its nearest shells, of twelve or more atoms, lie, as a root mean square, over a tenth of the shortest bond from their places in either grain. A hole's radius is the distance from its middle to the nearest nucleus. Counts are for one boundary.", "excess_volume_A3_per_A2": 0.34, "repeat_in_coincidence_cells": 1, "repeat's_area_A2": 48.7, "the_boundary's_plane_is": "a mirror", "disturbed_atoms_per_nm2": 32.9, "net_bonds_missing_per_nm2": 18.5, "bonds_cut_in_separation_per_nm2": 51.4, "shortest_distances_A": {"bicrystal": {"Cu–Cu": 2.24}, "bulk": {"Cu–Cu": 2.53}}, "roomiest_hole's_radius_A": {"bicrystal": 2.04, "bulk": 1.79}}, "r²SCAN_sites": {"about": "The 12 most disturbed of the boundary's unlike sites, and then the bulk's.", "columns": ["element", "height_over_the_boundary_A", "in_each_repeat", "bonds", "shortest_bond_A", "mean_bond_A", "voronoi_volume_A3", "bader_charge_e"], "rows": [["Cu", 0.0, 1, 10, 2.4, 2.47, 11.5, -0.1], ["Cu", 0.0, 1, 12, 2.6, 2.64, 13.5, 0.04], ["Cu", 0.0, 1, 12, 2.57, 2.62, 13.1, 0.04], ["Cu", 0.0, 1, 14, 2.54, 2.76, 14.2, 0.12], ["Cu", 1.16, 2, 10, 2.32, 2.52, 12.3, -0.06], ["Cu", 1.13, 2, 10, 2.26, 2.49, 11.8, -0.06], ["Cu", 1.12, 2, 10, 2.24, 2.46, 11.4, -0.05], ["Cu", 1.7, 2, 11, 2.47, 2.56, 12.6, 0.03], ["Cu", 1.65, 2, 11, 2.44, 2.54, 12.4, 0.04], ["Cu", 1.56, 2, 11, 2.44, 2.54, 12.2, 0.03], ["Cu", 2.15, 2, 12, 2.4, 2.57, 11.9, 0.0], ["Cu", 2.77, 2, 12, 2.47, 2.56, 11.7, 0.0], ["Cu", "bulk", null, 12, 2.53, 2.53, 11.4, 0.0]]}, "r²SCAN_other_forms": [{"repeat_in_coincidence_cells": 2, "boundary_energy_J_m2": 1.083, "excess_volume_A3_per_A2": 0.31}, {"repeat_in_coincidence_cells": 1, "boundary_energy_J_m2": 1.089, "excess_volume_A3_per_A2": 0.3}], "r²SCAN_structure": {"about": "The relaxed bicrystal, in Cartesian Å. One boundary lies at z = 12.07, and the other at about 0.", "cell": [[3.576, 0.0, 0.0], [0.0, 13.616, 0.0], [0.0, 0.0, 24.145]], "atoms": ["Cu 2.68 1.43 0.00", "Cu 0.89 11.07 0.00", "Cu 2.68 7.06 0.00", "Cu 0.89 3.24 0.00", "Cu 0.89 5.50 1.12", "Cu 2.68 9.49 1.13", "Cu 0.89 13.52 1.16", "Cu 2.68 3.82 1.56", "Cu 0.89 7.88 1.65", "Cu 2.68 11.89 1.70", "Cu 0.89 2.17 2.15", "Cu 2.68 6.24 2.52", "Cu 0.89 10.28 2.55", "Cu 2.68 0.59 2.77", "Cu 0.89 4.49 3.27", "Cu 2.68 8.58 3.36", "Cu 0.89 12.60 3.47", "Cu 2.68 2.87 3.88", "Cu 0.89 6.92 4.07", "Cu 2.68 10.98 4.16", "Cu 0.89 1.27 4.52", "Cu 2.68 5.24 4.83", "Cu 0.89 9.32 4.91", "Cu 2.68 13.28 5.17", "Cu 0.89 3.58 5.56", "Cu 2.68 7.64 5.67", "Cu 0.89 11.67 5.83", "Cu 2.68 1.95 6.24", "Cu 0.89 5.97 6.40", "Cu 2.68 10.04 6.51", "Cu 0.89 0.33 6.90", "Cu 2.68 4.30 7.16", "Cu 0.89 8.37 7.24", "Cu 2.68 12.35 7.55", "Cu 0.89 2.64 7.92", "Cu 2.68 6.69 8.00", "Cu 0.89 10.75 8.19", "Cu 2.68 1.02 8.60", "Cu 0.89 5.03 8.71", "Cu 2.68 9.13 8.80", "Cu 0.89 13.03 9.30", "Cu 2.68 3.33 9.52", "Cu 0.89 7.37 9.55", "Cu 2.68 11.45 9.92", "Cu 0.89 1.72 10.38", "Cu 2.68 5.73 10.42", "Cu 0.89 9.79 10.52", "Cu 2.68 0.10 10.91", "Cu 0.89 4.13 10.94", "Cu 2.68 8.12 10.95", "Cu 0.89 12.18 12.07", "Cu 2.68 2.55 12.07", "Cu 0.89 6.56 12.07", "Cu 2.68 10.37 12.07", "Cu 2.68 8.12 13.19", "Cu 0.89 4.13 13.20", "Cu 2.68 0.10 13.23", "Cu 0.89 9.79 13.63", "Cu 2.68 5.73 13.73", "Cu 0.89 1.72 13.77", "Cu 2.68 11.45 14.22", "Cu 0.89 7.37 14.59", "Cu 2.68 3.33 14.63", "Cu 0.89 13.03 14.84", "Cu 2.68 9.13 15.34", "Cu 0.89 5.03 15.43", "Cu 2.68 1.02 15.54", "Cu 0.89 10.75 15.95", "Cu 2.68 6.69 16.14", "Cu 0.89 2.64 16.23", "Cu 2.68 12.35 16.59", "Cu 0.89 8.37 16.90", "Cu 2.68 4.30 16.98", "Cu 0.89 0.33 17.25", "Cu 2.68 10.04 17.64", "Cu 0.89 5.97 17.74", "Cu 2.68 1.95 17.91", "Cu 0.89 11.67 18.31", "Cu 2.68 7.64 18.47", "Cu 0.89 3.58 18.58", "Cu 2.68 13.28 18.97", "Cu 0.89 9.32 19.23", "Cu 2.68 5.24 19.32", "Cu 0.89 1.27 19.62", "Cu 2.68 10.98 19.99", "Cu 0.89 6.92 20.07", "Cu 2.68 2.87 20.26", "Cu 0.89 12.60 20.68", "Cu 2.68 8.58 20.79", "Cu 0.89 4.49 20.88", "Cu 2.68 0.59 21.37", "Cu 0.89 10.28 21.59", "Cu 2.68 6.24 21.62", "Cu 0.89 2.17 21.99", "Cu 2.68 11.89 22.45", "Cu 0.89 7.88 22.49", "Cu 2.68 3.82 22.59", "Cu 0.89 13.52 22.98", "Cu 2.68 9.49 23.02", "Cu 0.89 5.50 23.02"]}, "run_times": ["search for the boundary's low forms, on the learned potential NEP89 (in LAMMPS) and the learned potential PET-MAD, 2 runs: 473 to 477 s each on 16 vCPUs (AMD EPYC, Intel Xeon).", "r²SCAN relaxation of the bulk, in our DFT code (1 atoms): 13 s on 16 vCPUs (AMD EPYC).", "r²SCAN relaxation of one form of the boundary, with single points of it and of the perfect crystal, in our DFT code, 4 runs (100 to 102 atoms): 302 to 468 s each on 16 vCPUs (AMD EPYC, Intel Xeon).", "r²SCAN relaxation of one form of the boundary, with single points of it and of the perfect crystal, in our DFT code (202 atoms): 499 s on 32 vCPUs (AMD EPYC).", "r²SCAN single points of the bicrystal and the perfect crystal, in our DFT code, 3 runs (100 to 202 atoms): 988 to 1,326 s each on 32 vCPUs (AMD EPYC).", "search for the weakest cut, on the learned potential PET-MAD (100 atoms): 159 s on 16 vCPUs (AMD EPYC).", "r²SCAN relaxation and single point of the cleaved cell, in our DFT code, 2 runs (100 atoms): 690 to 749 s each on 32 vCPUs (Intel Xeon).", "PBEsol relaxation of the bulk, in our DFT code (1 atoms): 12 s on 16 vCPUs (AMD EPYC).", "PBEsol single points of the bicrystal and the perfect crystal, in our DFT code (100 atoms): 1,169 s on 16 vCPUs (AMD EPYC).", "PBEsol single point of the cleaved cell, in our DFT code (100 atoms): 400 s on 32 vCPUs (AMD EPYC).", "RPBE relaxation of the bulk, in our DFT code (1 atoms): 13 s on 16 vCPUs (AMD EPYC).", "RPBE single points of the bicrystal and the perfect crystal, in our DFT code (100 atoms): 1,203 s on 16 vCPUs (AMD EPYC).", "RPBE single point of the cleaved cell, in our DFT code (100 atoms): 607 s on 32 vCPUs (AMD EPYC)."]}